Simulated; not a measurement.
{"formula": "MgGaAlTe4", "space_group": "I-4", "property": "large polarons", "method": {"name": "r²SCAN+rVV10, by Fröhlich's model and Feynman's solution of it, from the band masses, the Born charges and the vibrations at Γ, with the response to a field in r²SCAN", "program": "dft", "known_error": "In our tests on six simple semiconductors and halides, the electrons' coupling lay within 20% of the value that follows from measurements in five (listed by Devreese, arXiv:cond-mat/0004497) and was half of it in CuCl (whose measured phonon we took from memory), and holes, edges of d or f bands and compounds of Pb, Bi or Po weren't tested."}, "notes": ["Spin–orbit coupling is left out. Where an edge is made of the levels of Te, other than s levels, it can change that carrier's mass severalfold, and the other values change with the mass.", "Masses are in electron masses, at the polar phonons' energy from each band edge, and α is the Fröhlich coupling. The model leaves out short-range forces, which can trap a carrier whatever its α.", "Here k is in the reciprocal vectors of the cell that is given.", "The remaining notes are on the crystal's structure and ground state.", "The gap in r²SCAN+rVV10 is typically 20 to 30% too narrow, by our tests.", "With spin–orbit coupling a gap in r²SCAN+rVV10 is usually too narrow, so it needn't be nearer the real one than the gap without."], "values": {"electron_frohlich_coupling": 0.47, "electron_polaron_binding_meV": 14, "electron_polaron_mass_m_e": 0.39, "hole_frohlich_coupling": null, "hole_polaron_binding_meV": null, "hole_polaron_mass_m_e": null, "mean_longitudinal_polar_phonon_meV": 29}, "structure": {"cell": {"a": 6.186, "c": 11.712}, "sites": [["Mg", "2a", 0, 0, 0], ["Ga", "2b", 0, 0, 0.5], ["Al", "2c", 0, 0.5, 0.25], ["Te", "8g", 0.2284, 0.2477, 0.637]], "relaxed_in": "r²SCAN+rVV10", "starting_structure": "a calculated one, made by putting other elements into a structure from the Materials Project or the Crystallography Open Database and relaxing it with the learned potential PET-OMat"}, "ground_state": {"method": "r²SCAN+rVV10", "program": "dft", "energy_above_hull_meV_per_atom": 0, "magnetic_order": "none"}, "notes_on_the_results": {"notes": ["ε∞ is 7.08 and ε₀ is 9.49, and 1/ε∞ − 1/ε₀, as a mean over directions, is 0.0359. The longitudinal polar modes that screen most lie between 12 and 41 meV. One mean stands for them only roughly.", "Electrons, at the zone-boundary point k = (0, 0, 1): the conductivity mass is 0.36, and α uses ⟨√m⟩² = 0.35. Summed over the polar modes, α is 0.47, and with a mean phonon of 29 meV the length √(ħ/2mω) is 19.2 Å. The polaron is bound by 13.9 meV, and its mass is 0.39.", "Holes, at Γ: the conductivity mass is 0.86, and α uses ⟨√m⟩² = 0.88, over 2 bands. Summed over the polar modes, α is 0.74, and with a mean phonon of 29 meV the length √(ħ/2mω) is 12.1 Å. The polaron is bound by 22.0 meV, and its mass is 0.98. By direction and band, the masses run from about 0.16 to 7.9 or more, so one mass stands for them only roughly. None of these numbers for the holes counts as a value, since in some directions their band turns back short of the energy at which its mass is fitted, so that the fitted masses jump from one direction to the next.", "Each band within 0.12 eV of an edge is calculated out to 0.4 Å⁻¹ from it, and interpolated smoothly between the calculated directions. The conductivity mass is from the carriers' mean squared speed in those bands, by Boltzmann's weights. Their kT is set to two fifths of the phonons' energy, so that a parabolic band's current would be carried at that energy.", "For the coupling and the range of masses, a band is taken as a parabola in each direction, which understates α and the polaron's mass where it flattens further out. Where it doesn't reach the phonons' energy, the parabola is fitted where it comes nearest to that, and is rough. In the coupling, a split-off band counts by its Boltzmann factor at 300 K, or is left out if it's over 0.04 eV away and flat in some direction. A polaron's mass is the conductivity mass times the factor that Feynman's whole solution gives for the ellipsoid that best fits its band."]}, "run_times": {"this_property": ["r²SCAN+rVV10 finite-difference Γ-point phonons with their ground state (7 atoms, 75 k-points): 45 s on 16 vCPUs (AMD EPYC).", "r²SCAN DFPT permittivity and Born charges with their ground state (7 atoms, 75 k-points, further k-points of its own for the field's response): 19 s on 16 vCPUs (AMD EPYC).", "r²SCAN+rVV10 single point with band energies, 2 runs (7 atoms, 4×4×4 k-mesh, bands at 49 k-points): 16 to 17 s each on 4 vCPUs (AMD EPYC).", "r²SCAN+rVV10 single point with band energies (7 atoms, 4×4×4 k-mesh, bands at 169 k-points): 29 s on 4 vCPUs (Intel Xeon).", "Together these used 21 vCPU-minutes."]}}